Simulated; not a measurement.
{"formula": "La2Ni3Al5", "space_group": "Ibam", "property": "relaxed structure and formation energy", "method": {"name": "r²SCAN", "program": "dft", "known_error": "On magnetic metals in our tests, it missed measured formation enthalpies by 0.08 eV per atom and volumes by 2% on average. Its competing phases and elements may have used any of our builds. Put on one zero, their energies agreed within 0.13 meV per atom in nine of ten, but about one magnetic run in fifty ended in another state."}, "notes": ["A learned potential took the relaxation's first steps, and DFT finished it. No distortion of lower symmetry was looked for, except any that an order of spins or orbitals brings, so the crystal may be unstable against one.", "The hull is built from a list of measured and predicted phases of these elements, in the same method. Most of those were relaxed by a learned potential and then loosely by DFT, which in a few left the potential's cell as it was.", "In our tests the cohesive energies of 22 transition metals missed by 0.4 eV per atom on average, and a compound carries its elements' errors in proportion.", "The states at the Fermi level are averaged over about 0.1 eV.", "A label such as Ni1 counts that element's sites, in the structure's order.", "The formation energy is relative to double hcp La, ferromagnetic fcc Ni and fcc Al.", "Our list of phases has no other structure of this formula, so none was compared."], "caution": "Some of these results are doubtful; see the notes after them.", "values": {"formation_energy_eV_per_atom": -0.535, "energy_above_hull_meV_per_atom": 102, "cohesive_energy_eV_per_atom": 4.51, "band_gap_eV": 0.0, "states_at_fermi_level_per_eV_per_atom": 0.38, "unenhanced_sommerfeld_coefficient_mJ_per_K2_per_mol_of_atoms": 0.91, "density_g_per_cm3": 5.39, "volume_Å3_per_atom": 18.15, "magnetic_order": "ferromagnetic", "kind_of_order_is_decided_in_this_method": false, "net_moment_μB_per_formula_unit": 0.16, "dimensions_of_bonding": 3, "is_polar": false, "nearest_neighbours_Å": {"Ni–Al": 2.43, "La–Ni": 3.07}, "neighbours": {"La": "7 Ni at 3.07 to 3.72 Å, 10 Al at 3.13 to 3.43 Å and 2 La at 3.95 Å", "Ni1": "6 Al (4 at 2.43 and 2 at 2.69 Å) and 2 Ni at 2.80 Å", "Ni2": "5 Al (2 at 2.47, 2 at 2.51 and 1 at 2.57 Å) and 4 La (2 at 3.07, 1 at 3.30 and 1 at 3.34 Å)", "Al1": "4 Ni at 2.47 Å, 2 Al at 2.80 Å and 4 La at 3.21 Å", "Al2": "3 Ni (2 at 2.51 and 1 at 2.69 Å), 4 Al (2 at 2.68 and 2 at 2.80 Å) and 4 La (2 at 3.22 and 2 at 3.35 Å)", "Al3": "3 Ni (2 at 2.43 and 1 at 2.57 Å), 2 Al at 2.68 Å and 4 La (1 at 3.13, 2 at 3.14 and 1 at 3.43 Å)"}, "lowest_mixture_of_other_formulas": [{"formula": "LaNi2Al3", "space_group": "Cmcm", "share_of_atoms": 0.6, "formation_energy_eV_per_atom": -0.654, "structure_is_from": "the Materials Project"}, {"formula": "LaNiAl2", "space_group": "Cmcm", "share_of_atoms": 0.4, "formation_energy_eV_per_atom": -0.611, "structure_is_by_analogy": true}], "energy_above_that_mixture_meV_per_atom": 102}, "structure": {"cell": {"a": 10.368, "b": 12.479, "c": 5.61}, "sites": [["La", "8j", 0.221, 0.3586, 0], ["Ni", "4a", 0, 0, 0.25], ["Ni", "8j", 0.1007, 0.6396, 0], ["Al", "4b", 0.5, 0, 0.25], ["Al", "8g", 0, 0.2158, 0.25], ["Al", "8j", 0.1591, 0.0888, 0]], "relaxed_in": "r²SCAN", "before_relaxation": {"source": "a calculated one from the Alexandria database", "space_group": "Ibam", "cell": {"a": 10.373, "b": 12.513, "c": 5.648}, "sites": [["La", "8j", 0.2202, 0.3579, 0], ["Ni", "4a", 0, 0, 0.25], ["Ni", "8j", 0.1006, 0.6407, 0], ["Al", "4b", 0.5, 0, 0.25], ["Al", "8g", 0, 0.2138, 0.25], ["Al", "8j", 0.1615, 0.088, 0]]}}, "notes_on_the_results": {"notes": ["Another state ties with parallel spins, which are shown by convention.", "The magnetic order is undecided, since the lowest states are too close to rank with confidence. DFT often gives a metal weak moments that the real one lacks, so this one's may not be real."]}, "run_times": {"relaxation_and_ground_state": ["The learned potential PET-OMat, first guess at the structure, which DFT may not use (20 atoms): 10 s on 4 vCPUs (AMD EPYC).", "r²SCAN single point (20 atoms, 32 k-points, spin-polarised): 20 s on 4 vCPUs (Intel Xeon).", "r²SCAN single point, 14 runs: from 7 s (20 atoms, 135 k-points, light settings) to 2.4 min (40 atoms, 160 k-points, spin-polarised) on 16 vCPUs (Intel Xeon), summing to 13 min.", "r²SCAN relaxation (20 atoms, 135 k-points, spin-polarised, 6 steps): 49 s on 16 vCPUs (Intel Xeon).", "r²SCAN single point with band energies (20 atoms, 320 k-points, bands at 122 k-points, spin-polarised): 1.7 min on 16 vCPUs (Intel Xeon).", "Together these used 4.2 vCPU-hours."]}}